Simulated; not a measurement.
{"formula": "PdPt6In", "space_group": "P4/mmm", "property": "orbital make-up of the electronic states", "method": {"name": "r²SCAN, with Löwdin's projections of the states", "program": "our DFT code", "known_error": "In our tests on 61 crystals, our DFT code and VASP agreed within 0.05 eV on a centre and 1 point on a share nine times in ten, but another choice of orbitals often changes a share by 10 to 60% of itself, and typically moves a centre by 0.1 eV, or by 0.3 for an early metal's d and 0.7 for a metal's p."}, "notes": ["Our DFT code projects the states on free atoms' orbitals, made orthogonal by Löwdin's method, and our own script averages over energy, so counts and shares are approximate.", "A shell's centre is the mean energy of the middle 80% of its filled states, over all its element's atoms, and its marks are the means around their 10% and 90% points. Its count includes its share of the bonds, so a formally empty shell has one too.", "Energies are from the Fermi level, and states are counted down to −12 eV, or −17 for In 5s and In 5p. A shell may have gaps between its marks, so its centre is a mean and needn't be a level. Weight in a distant band can pull a mark far out, and the centre too.", "Densities of states are of both spins, and are converged to about 5%, except beside narrow peaks and in dips. Those at the Fermi level are averaged over about 0.1 eV, so beside a steep edge they take in its tail.", "The rest of the states lies in shells that aren't named, such as most elements' outer s, or in no orbital, as between the atoms. Most metals' empty p shells aren't projected on, so their neighbours' counts and shares take in part of that weight.", "These states are calculated without spin–orbit coupling, which would split In 5p and Pt 5d."], "values": {"filled_shells": {"Pd 4d": {"electrons_per_atom": 9.3, "centre_eV": -2.7, "lower_mark_eV": -5.4, "upper_mark_eV": -0.5}, "Pt 5d": {"electrons_per_atom": 9.0, "centre_eV": -3.24, "lower_mark_eV": -5.7, "upper_mark_eV": -0.8}, "In 5s": {"electrons_per_atom": 1.1, "centre_eV": -7.2, "lower_mark_eV": -9.5, "upper_mark_eV": -2.1}, "In 5p": {"electrons_per_atom": 2.1, "centre_eV": -4.83, "lower_mark_eV": -7.7, "upper_mark_eV": -1.6}}, "states_at_the_fermi_level_per_eV_per_atom": 1.07, "mean_states_per_eV_per_atom_in_ranges_from_the_fermi_level": {"−1.5 to 0 eV": 1.18, "−0.3 to 0 eV": 1.1, "0 to 0.3 eV": 0.86, "0 to 1.5 eV": 0.44}, "shares_at_the_fermi_level_percent": {"Pt 5d": 79, "Pd 4d": 11, "In 5p": 1, "In 5s": 1, "the rest": 8}, "states_at_the_fermi_level_per_eV_per_atom_of_its_element": {"Pd 4d": 0.96, "Pt 5d": 1.12, "In 5s": 0.063, "In 5p": 0.13}}, "structure": {"cell": {"a": 3.98, "c": 7.911}, "sites": [["Pd", "1a", 0, 0, 0], ["Pt", "1c", 0.5, 0.5, 0], ["Pt", "1d", 0.5, 0.5, 0.5], ["Pt", "4i", 0, 0.5, 0.2466], ["In", "1b", 0, 0, 0.5]], "relaxed_in": "r²SCAN", "starting_structure": "a calculated one from the Alexandria database"}, "ground_state": {"method": "r²SCAN", "program": "our DFT code", "energy_above_hull_meV_per_atom": 13, "magnetic_order": "none"}, "notes_on_the_results": {"notes": ["Within 1.5 eV of the Fermi level the density of states, per eV and atom and averaged over about 0.1 eV, is highest (1.60) at the lower end of that range. Within 1.5 eV of the Fermi level it is lowest (0.15) at the upper end of that range."]}, "run_times": {"this_property": ["Our DFT code, r²SCAN single point with density of states (8 atoms, 405 k-points, 2,601-point k-mesh for the density of states): 14 s on 16 vCPUs (AMD EPYC)."]}}